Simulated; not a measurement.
{"formula": "YIr6Si4", "space_group": "P-6m2", "property": "relaxed structure and formation energy", "method": {"name": "r²SCAN", "program": "our DFT code", "known_error": "On alloys and other crystals with few anions or none in our tests, it missed measured formation enthalpies by 0.05 eV per atom and volumes by 1.5% on average. Its competing phases and elements may have used any of our builds. Put on one zero, their energies agreed within 0.13 meV per atom in nine of ten, but about one magnetic run in fifty ended in another state."}, "notes": ["A learned potential took the relaxation's first steps, and DFT finished it. No distortion of lower symmetry was looked for, except any that an order of spins or orbitals brings, so the crystal may be unstable against one.", "The values with spin–orbit coupling rest on a further run, with no atom moved. All the others leave it out. In our tests on six compounds, our DFT code and VASP differed by 0.01 eV per atom on average in the coupling's effect on the formation energy.", "The hull is built from a list of measured and predicted phases of these elements, in the same method. Most of those were relaxed by a learned potential and then loosely by DFT, which in a few left the potential's cell as it was.", "In our tests the cohesive energies of 22 transition metals missed by 0.4 eV per atom on average, and a compound carries its elements' errors in proportion.", "The states at the Fermi level are averaged over about 0.1 eV.", "A label such as Ir1 counts that element's sites, in the structure's order.", "The formation energy is relative to hcp Y (ferromagnetic in r²SCAN, unlike the real metal; the moments lower that metal by about 40 meV per Y atom), fcc Ir and diamond Si.", "Our list of phases has no other structure of this formula, so none was compared."], "values": {"formation_energy_eV_per_atom": -0.917, "energy_above_hull_meV_per_atom": 2, "cohesive_energy_eV_per_atom": 6.87, "band_gap_eV": 0.0, "states_at_fermi_level_per_eV_per_atom": 0.27, "unenhanced_sommerfeld_coefficient_mJ_per_K2_per_mol_of_atoms": 0.64, "density_g_per_cm3": 13.95, "volume_Å3_per_atom": 14.66, "magnetic_order": "none", "formation_energy_with_spin_orbit_eV_per_atom": -0.889, "band_gap_with_spin_orbit_eV": 0.0, "states_at_fermi_level_with_spin_orbit_per_eV_per_atom": 0.29, "dimensions_of_bonding": 3, "is_polar": false, "nearest_neighbours_Å": {"Ir–Si": 2.39, "Y–Si": 3.05}, "neighbours": {"Y": "6 Si at 3.05 Å and 12 Ir (6 at 3.06 and 6 at 3.52 Å)", "Ir1": "5 Si (1 at 2.41 and 4 at 2.51 Å), 6 Ir (2 at 2.80 and 4 at 2.86 Å) and 2 Y at 3.52 Å", "Ir2": "4 Si (2 at 2.39 and 2 at 2.52 Å), 6 Ir (2 at 2.84 and 4 at 2.86 Å) and 2 Y at 3.06 Å", "Si1": "9 Ir (3 at 2.41 and 6 at 2.52 Å) [tricapped trigonal prism]", "Si2": "6 Ir (2 at 2.39 and 4 at 2.51 Å), 2 Si at 2.86 Å and 2 Y at 3.05 Å"}, "shortest_distances_of_other_pairs_Å": {"Y–Y": 3.82}, "lowest_mixture_of_other_formulas": [{"formula": "Y5Ir19Si12", "space_group": "P-62m", "share_of_atoms": 0.654, "formation_energy_eV_per_atom": -1.039, "structure_is_by_analogy": true}, {"formula": "Ir3Si2", "space_group": "P-3m1", "share_of_atoms": 0.273, "formation_energy_eV_per_atom": -0.68, "structure_is_by_analogy": true}, {"formula": "IrSi", "space_group": "Pnma", "share_of_atoms": 0.073, "formation_energy_eV_per_atom": -0.731, "structure_is_from": "the Materials Project"}], "energy_above_that_mixture_meV_per_atom": 2}, "structure": {"cell": {"a": 6.986, "c": 3.816}, "sites": [["Y", "1a", 0, 0, 0], ["Ir", "3j", 0.5329, 0.4671, 0], ["Ir", "3k", 0.1978, 0.8022, 0.5], ["Si", "1c", "1/3", "2/3", 0], ["Si", "3k", 0.8033, 0.1967, 0.5]], "relaxed_in": "r²SCAN", "before_relaxation": {"source": "a calculated one from the Alexandria database", "space_group": "P-6m2", "cell": {"a": 7.042, "c": 3.833}, "sites": [["Y", "1a", 0, 0, 0], ["Ir", "3j", 0.5333, 0.4667, 0], ["Ir", "3k", 0.1977, 0.8023, 0.5], ["Si", "1c", "1/3", "2/3", 0], ["Si", "3k", 0.8035, 0.1965, 0.5]]}}, "notes_on_the_results": {"notes": ["The relaxed crystal is itself among the listed phases, one from Alexandria.", "No lower state came from starting with parallel spins."]}, "run_times": {"relaxation_and_ground_state": ["The learned potential PET-MAD, first guess at the structure, which DFT may not use (11 atoms): 12 s on 4 vCPUs (AMD EPYC).", "Our DFT code, r²SCAN single point, 5 runs (11 atoms): from 9 s (225 k-points, light settings) to 19 s (637 k-points) on 4 vCPUs (AMD EPYC), summing to 70 s.", "Our DFT code, r²SCAN relaxation (11 atoms, 270 k-points, 5 steps): 26 s on 4 vCPUs (AMD EPYC).", "Our DFT code, r²SCAN single point with band energies (11 atoms, 360 k-points, bands at 144 k-points): 12 s on 16 vCPUs (AMD EPYC).", "Our DFT code, r²SCAN single point with density of states (11 atoms, 200 k-points, 1,600-point k-mesh for the density of states): 33 s on 4 vCPUs (AMD EPYC).", "Our DFT code, r²SCAN+SOC single point with density of states (11 atoms, 200 k-points, 1,600-point k-mesh for the density of states): 30 s on 16 vCPUs (AMD EPYC).", "Together these used 21 vCPU-minutes."]}}